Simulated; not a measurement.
{"formula": "Rb2TaTe3", "space_group": "P-1", "property": "band gap", "method": {"name": "HSE06, without phonons or spin–orbit coupling, but for the values that name the coupling", "program": "dft", "known_error": "In our tests on 150 semiconductors to which it gave 1 to 4 eV, HSE06 missed the measured gap by 0.3 eV on average, and was up to about 1 eV too narrow in ionic ones."}, "notes": ["HSE06's band edges were sought on its k-mesh, at points where the ground state's bands lie at or near their edges, and where its own levels pointed to a narrower gap. So a place that symmetry doesn't fix is usually taken from those bands, and is only rough.", "The change that spin–orbit coupling makes to the gap is from HSE06 made self-consistent with it.", "Coordinates of k are in the reciprocal axes of the conventional cell."], "values": {"band_gap_eV": 1.79, "gap_type": "indirect", "valence_top_at": "zone-boundary point k = (0.5, 0.5, 0.5)", "conduction_bottom_at": "near k = (−0.18, 0.43, 0.04)", "least_direct_gap_eV": 1.84, "least_direct_gap_at": "zone-boundary point k = (0.5, 0.5, 0.5)", "band_gap_with_spin_orbit_eV": 1.76, "least_direct_gap_with_spin_orbit_eV": 1.8}, "structure": {"cell": {"a": 7.656, "b": 8.093, "c": 9.313, "alpha": 73.95, "beta": 69.61, "gamma": 68.84}, "sites": [["Rb", "2i", 0.0898, 0.19, 0.1349], ["Rb", "2i", 0.375, 0.5383, 0.3046], ["Ta", "2i", 0.3799, 0.0485, 0.6591], ["Te", "2i", 0.1425, 0.3663, 0.7126], ["Te", "2i", 0.2644, 0.9136, 0.4873], ["Te", "2i", 0.3913, 0.8195, 0.918]], "relaxed_in": "r²SCAN+rVV10", "starting_structure": "a calculated one from the Open Quantum Materials Database"}, "ground_state": {"method": "r²SCAN+rVV10", "program": "dft", "energy_above_hull_meV_per_atom": 44, "band_gap_eV": 1.27, "band_gap_with_spin_orbit_eV": 1.25, "magnetic_order": "none"}, "run_times": {"this_property": ["HSE06 single point with band energies (12 atoms, 36 k-points, bands at 8 k-points): 18 s on 32 vCPUs (AMD EPYC).", "HSE06 single point with band energies (12 atoms, 12 k-points, bands at 3 k-points): 32 s on 16 vCPUs (Intel Xeon).", "HSE06+SOC single point with band energies (12 atoms, 12 k-points, bands at 3 k-points): 2.4 min on 32 vCPUs (Intel Xeon).", "Together these used 95 vCPU-minutes."]}}